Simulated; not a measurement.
{"formula": "Ti2GeC", "space_group": "P6_3/mmc", "property": "sound and Debye temperature", "units": {"Debye temperature": "K", "longitudinal speed of sound": "km/s", "transverse speed of sound": "km/s"}, "notes": ["The starting structure is a calculated one from the Materials Project, with 8 atoms in the primitive cell.", "A method without structure_from relaxed the crystal itself. Its time sums all of its runs on this crystal, with any search of magnetic orders. A method with structure_from starts from that ground state, whose runs its time leaves out, and so does one with relaxed_again_from, which then relaxes the crystal by its own method. Runs on elements and free atoms, which many crystals share, are mostly left out too. Machines differ, so like runs' times can differ severalfold. K-points are counted before symmetry."], "notes_on_several_methods": [{"methods": ["B3LYP, from the polycrystal's moduli", "PBE0, from the polycrystal's moduli", "r²SCAN0, from the polycrystal's moduli", "r²SCANh, from the polycrystal's moduli"], "note": "With unscreened exchange a metal's shear constants may be further off."}, {"methods": ["B3LYP, from the polycrystal's moduli", "HSE06+D3, from the polycrystal's moduli", "HSE06, from the polycrystal's moduli", "HSEsol, from the polycrystal's moduli", "PBE0, from the polycrystal's moduli", "r²SCAN0, from the polycrystal's moduli", "r²SCANh, from the polycrystal's moduli"], "note": "Those differ slightly, which adds to the error of any difference between the runs, and can by itself fail a check."}], "calculated": {"the local density approximation": [{"method": "LDA, from the elastic constants", "program": "our DFT code", "structure_from": "LDA", "calculation": "Christoffel's equation for sound", "values": {"longitudinal speed of sound": 7.59, "transverse speed of sound": 4.52, "Debye temperature": 638}, "vCPU_hours": 0.82, "longest_run": "Our DFT code, LDA relaxation in a fixed cell for the elastic constants (8 atoms, 2,904 k-points, 5 steps): 88 s on 16 vCPUs (Intel Xeon)"}], "GGAs": [{"method": "AM05, from the elastic constants", "program": "VASP 6.6.1", "structure_from": "AM05", "calculation": "Christoffel's equation for sound", "values": {"longitudinal speed of sound": 7.51, "transverse speed of sound": 4.51, "Debye temperature": 631}}, {"method": "BLYP, from the elastic constants", "program": "our DFT code", "structure_from": "BLYP", "calculation": "Christoffel's equation for sound", "values": {"longitudinal speed of sound": 6.97, "transverse speed of sound": 4.14, "Debye temperature": 566}, "vCPU_hours": 0.68, "longest_run": "Our DFT code, BLYP relaxation in a fixed cell for the elastic constants (8 atoms, 2,646 k-points, 5 steps): 68 s on 16 vCPUs (AMD EPYC)"}, {"method": "PBE, from the elastic constants", "program": "our DFT code", "structure_from": "PBE", "calculation": "Christoffel's equation for sound", "values": {"longitudinal speed of sound": 7.3, "transverse speed of sound": 4.37, "Debye temperature": 605}, "vCPU_hours": 0.5, "longest_run": "Our DFT code, PBE relaxation in a fixed cell for the elastic constants (8 atoms, 2,904 k-points, 4 steps): 59 s on 16 vCPUs (AMD EPYC)"}, {"method": "PBEsol, from the elastic constants", "program": "our DFT code", "structure_from": "PBEsol", "calculation": "Christoffel's equation for sound", "values": {"longitudinal speed of sound": 7.49, "transverse speed of sound": 4.48, "Debye temperature": 627}, "vCPU_hours": 0.46, "longest_run": "Our DFT code, PBEsol relaxation in a fixed cell for the elastic constants (8 atoms, 2,904 k-points, 5 steps): 45 s on 16 vCPUs (AMD EPYC)"}, {"method": "revPBE, from the elastic constants", "program": "our DFT code", "structure_from": "revPBE", "calculation": "Christoffel's equation for sound", "values": {"longitudinal speed of sound": 7.21, "transverse speed of sound": 4.33, "Debye temperature": 596}, "vCPU_hours": 0.67, "longest_run": "Our DFT code, revPBE relaxation in a fixed cell for the elastic constants (8 atoms, 2,904 k-points, 5 steps): 87 s on 16 vCPUs (Intel Xeon)"}, {"method": "RPBE, from the elastic constants", "program": "our DFT code", "structure_from": "RPBE", "calculation": "Christoffel's equation for sound", "values": {"longitudinal speed of sound": 7.18, "transverse speed of sound": 4.31, "Debye temperature": 593}, "vCPU_hours": 0.69, "longest_run": "Our DFT code, RPBE relaxation in a fixed cell for the elastic constants (8 atoms, 2,904 k-points, 4 steps): 75 s on 16 vCPUs (Intel Xeon)"}], "GGAs with dispersion forces": [{"method": "BEEF-vdW, from the elastic constants", "program": "VASP 6.6.1", "structure_from": "BEEF-vdW", "calculation": "Christoffel's equation for sound", "values": {"longitudinal speed of sound": 7.29, "transverse speed of sound": 4.38, "Debye temperature": 606}}, {"method": "optB86b-vdW, from the elastic constants", "program": "VASP 6.6.1", "structure_from": "optB86b-vdW", "calculation": "Christoffel's equation for sound", "values": {"longitudinal speed of sound": 7.4, "transverse speed of sound": 4.42, "Debye temperature": 615}}, {"method": "optB88-vdW, from the elastic constants", "program": "VASP 6.6.1", "structure_from": "optB88-vdW", "calculation": "Christoffel's equation for sound", "values": {"longitudinal speed of sound": 7.29, "transverse speed of sound": 4.34, "Debye temperature": 602}}, {"method": "PBE+D3, from the elastic constants", "program": "our DFT code", "structure_from": "PBE+D3", "calculation": "Christoffel's equation for sound", "values": {"longitudinal speed of sound": 7.53, "transverse speed of sound": 4.52, "Debye temperature": 634}, "vCPU_hours": 0.54, "longest_run": "Our DFT code, PBE+D3 relaxation in a fixed cell for the elastic constants (8 atoms, 2,904 k-points, 5 steps): 69 s on 16 vCPUs (AMD EPYC)"}, {"method": "rev-vdW-DF2, from the elastic constants", "program": "VASP 6.6.1", "structure_from": "rev-vdW-DF2", "calculation": "Christoffel's equation for sound", "values": {"longitudinal speed of sound": 7.38, "transverse speed of sound": 4.41, "Debye temperature": 613}}, {"method": "revPBE+D3, from the elastic constants", "program": "our DFT code", "structure_from": "revPBE+D3", "calculation": "Christoffel's equation for sound", "values": {"longitudinal speed of sound": 7.66, "transverse speed of sound": 4.63, "Debye temperature": 652}, "vCPU_hours": 0.84, "longest_run": "Our DFT code, revPBE+D3 relaxation in a fixed cell for the elastic constants (8 atoms, 2,904 k-points, 5 steps): 82 s on 16 vCPUs (Intel Xeon)"}, {"method": "rVV10, from the elastic constants", "program": "VASP 6.6.1", "structure_from": "rVV10", "calculation": "Christoffel's equation for sound", "values": {"longitudinal speed of sound": 7.23, "transverse speed of sound": 4.32, "Debye temperature": 595}}, {"method": "vdW-DF-cx, from the elastic constants", "program": "VASP 6.6.1", "structure_from": "vdW-DF-cx", "calculation": "Christoffel's equation for sound", "values": {"longitudinal speed of sound": 7.46, "transverse speed of sound": 4.46, "Debye temperature": 623}}, {"method": "vdW-DF2, from the elastic constants", "program": "VASP 6.6.1", "structure_from": "vdW-DF2", "calculation": "Christoffel's equation for sound", "values": {"longitudinal speed of sound": 6.85, "transverse speed of sound": 4.08, "Debye temperature": 554}}, {"method": "vdW-DF3-opt2, from the elastic constants", "program": "VASP 6.6.1", "structure_from": "vdW-DF3-opt2", "calculation": "Christoffel's equation for sound", "values": {"longitudinal speed of sound": 7.4, "transverse speed of sound": 4.42, "Debye temperature": 615}}], "meta-GGAs": [{"method": "LAK, from the elastic constants", "program": "VASP 6.6.1", "structure_from": "LAK", "calculation": "Christoffel's equation for sound", "values": {"longitudinal speed of sound": 7.56, "transverse speed of sound": 4.57, "Debye temperature": 631}}, {"method": "MS2, from the elastic constants", "program": "VASP 6.6.1", "structure_from": "MS2", "calculation": "Christoffel's equation for sound", "values": {"longitudinal speed of sound": 7.59, "transverse speed of sound": 4.56, "Debye temperature": 636}}, {"method": "OFR2, from the elastic constants", "program": "VASP 6.6.1", "structure_from": "OFR2", "calculation": "Christoffel's equation for sound", "values": {"longitudinal speed of sound": 7.48, "transverse speed of sound": 4.46, "Debye temperature": 622}}, {"method": "revTPSS, from the elastic constants", "program": "VASP 6.6.1", "structure_from": "revTPSS", "calculation": "Christoffel's equation for sound", "values": {"longitudinal speed of sound": 7.54, "transverse speed of sound": 4.54, "Debye temperature": 633}}, {"method": "r²SCAN+D3, from the elastic constants", "program": "our DFT code", "structure_from": "r²SCAN+D3", "calculation": "Christoffel's equation for sound", "values": {"longitudinal speed of sound": 7.63, "transverse speed of sound": 4.57, "Debye temperature": 638}, "vCPU_hours": 0.8, "longest_run": "Our DFT code, r²SCAN+D3 relaxation in a fixed cell for the elastic constants (8 atoms, 2,904 k-points, 5 steps): 80 s on 16 vCPUs (AMD EPYC)"}, {"method": "r²SCAN+D4, from the elastic constants", "program": "our DFT code", "structure_from": "r²SCAN+D4", "calculation": "Christoffel's equation for sound", "values": {"longitudinal speed of sound": 7.57, "transverse speed of sound": 4.54, "Debye temperature": 632}, "vCPU_hours": 1.2, "longest_run": "Our DFT code, r²SCAN+D4 relaxation in a fixed cell for the elastic constants (8 atoms, 2,904 k-points, 5 steps): 2.5 min on 16 vCPUs (Intel Xeon)"}, {"method": "r²SCAN+rVV10, from the elastic constants", "program": "our DFT code", "structure_from": "r²SCAN+rVV10", "calculation": "Christoffel's equation for sound", "values": {"longitudinal speed of sound": 7.58, "transverse speed of sound": 4.54, "Debye temperature": 632}, "vCPU_hours": 0.71, "longest_run": "Our DFT code, r²SCAN+rVV10 relaxation in a fixed cell for the elastic constants (8 atoms, 2,904 k-points, 5 steps): 67 s on 16 vCPUs (AMD EPYC)"}, {"method": "r²SCAN, from the elastic constants", "program": "our DFT code", "structure_from": "r²SCAN", "calculation": "Christoffel's equation for sound", "values": {"longitudinal speed of sound": 7.52, "transverse speed of sound": 4.5, "Debye temperature": 626}, "vCPU_hours": 0.72, "longest_run": "Our DFT code, r²SCAN relaxation in a fixed cell for the elastic constants (8 atoms, 2,904 k-points, 5 steps): 69 s on 16 vCPUs (AMD EPYC)"}, {"method": "r²SCAN, from the elastic constants", "program": "VASP 6.6.1", "structure_from": "r²SCAN", "calculation": "Christoffel's equation for sound", "values": {"longitudinal speed of sound": 7.53, "transverse speed of sound": 4.51, "Debye temperature": 627}}, {"method": "SCAN, from the elastic constants", "program": "VASP 6.6.1", "structure_from": "SCAN", "calculation": "Christoffel's equation for sound", "values": {"longitudinal speed of sound": 7.58, "transverse speed of sound": 4.54, "Debye temperature": 633}}], "hybrid functionals": [{"method": "B3LYP, from the polycrystal's moduli", "program": "our DFT code", "structure_from": "B3LYP", "calculation": "small strains in a hybrid", "notes": ["Our DFT code strained the relaxed crystal in B3LYP. Its stresses are corrected for a coarse k-mesh by runs of r²SCAN."], "values": {"Debye temperature": 590}, "vCPU_hours": 4.8, "longest_run": "Our DFT code, r²SCAN relaxation in a fixed cell for the elastic constants (8 atoms, 2,904 k-points, 4 steps): 3.6 min on 16 vCPUs (Intel Xeon)", "notes_on_the_results": {"notes": ["With 243 k-points on the coarse mesh in place of 128, the bulk and shear moduli are 154 and 103 GPa, and single strains' stiffnesses move by up to 5%."]}}, {"method": "HSE06+D3, from the polycrystal's moduli", "program": "our DFT code", "structure_from": "HSE06+D3", "calculation": "small strains in HSE06", "notes": ["Our DFT code strained the relaxed crystal in HSE06+D3. Its stresses are corrected for a coarse k-mesh by runs of r²SCAN+rVV10."], "values": {"Debye temperature": 680}, "vCPU_hours": 3.9, "longest_run": "Our DFT code, HSE06+D3 relaxation in a fixed cell for the elastic constants (8 atoms, 128 k-points, 5 steps): 3.7 min on 16 vCPUs (Intel Xeon)", "notes_on_the_results": {"notes": ["With 243 k-points on the coarse mesh in place of 128, the bulk and shear moduli are 194 and 140 GPa, and single strains' stiffnesses move by up to 3%."]}}, {"method": "HSE06, from the polycrystal's moduli", "program": "our DFT code", "structure_from": "HSE06", "calculation": "small strains in HSE06", "notes": ["Our DFT code strained the relaxed crystal in HSE06. Its stresses are corrected for a coarse k-mesh by runs of r²SCAN."], "values": {"Debye temperature": 640}, "vCPU_hours": 4.4, "longest_run": "Our DFT code, HSE06 single point for the elastic constants (8 atoms, 243 k-points): 1.9 min on 16 vCPUs (Intel Xeon)", "notes_on_the_results": {"notes": ["With 243 k-points on the coarse mesh in place of 128, the bulk and shear moduli are 173 and 122 GPa, and single strains' stiffnesses move by up to 4%."]}}, {"method": "HSEsol, from the polycrystal's moduli", "program": "our DFT code", "structure_from": "HSEsol", "calculation": "small strains in a hybrid", "notes": ["Our DFT code strained the relaxed crystal in HSEsol. Its stresses are corrected for a coarse k-mesh by runs of r²SCAN."], "values": {"Debye temperature": 655}, "vCPU_hours": 4.9, "longest_run": "Our DFT code, HSEsol relaxation in a fixed cell for the elastic constants (8 atoms, 128 k-points, 4 steps): 4.6 min on 16 vCPUs (Intel Xeon)", "notes_on_the_results": {"notes": ["With 243 k-points on the coarse mesh in place of 128, the bulk and shear moduli are 183 and 129 GPa, and single strains' stiffnesses move by up to 4%."]}}, {"method": "PBE0, from the polycrystal's moduli", "program": "our DFT code", "structure_from": "PBE0", "calculation": "small strains in a hybrid", "notes": ["Our DFT code strained the relaxed crystal in PBE0. Its stresses are corrected for a coarse k-mesh by runs of r²SCAN."], "values": {"Debye temperature": 642}, "vCPU_hours": 4.4, "longest_run": "Our DFT code, PBE0 relaxation in a fixed cell for the elastic constants (8 atoms, 128 k-points, 5 steps): 3.6 min on 16 vCPUs (Intel Xeon)", "notes_on_the_results": {"notes": ["With 243 k-points on the coarse mesh in place of 128, the bulk and shear moduli are 175 and 125 GPa, and single strains' stiffnesses move by up to 9%."]}}, {"method": "r²SCAN0, from the polycrystal's moduli", "program": "our DFT code", "structure_from": "r²SCAN0", "calculation": "small strains in a hybrid", "notes": ["Our DFT code strained the relaxed crystal in r²SCAN0. Its stresses are corrected for a coarse k-mesh by runs of r²SCAN."], "values": {"Debye temperature": 650}, "vCPU_hours": 5.9, "longest_run": "Our DFT code, r²SCAN0 relaxation in a fixed cell for the elastic constants (8 atoms, 128 k-points, 6 steps): 6.0 min on 16 vCPUs (AMD EPYC)", "notes_on_the_results": {"notes": ["With 243 k-points on the coarse mesh in place of 128, the bulk and shear moduli are 181 and 127 GPa, and single strains' stiffnesses move by up to 8%."]}}, {"method": "r²SCANh, from the polycrystal's moduli", "program": "our DFT code", "structure_from": "r²SCANh", "calculation": "small strains in a hybrid", "notes": ["Our DFT code strained the relaxed crystal in r²SCANh. Its stresses are corrected for a coarse k-mesh by runs of r²SCAN."], "values": {"Debye temperature": 634}, "vCPU_hours": 4.4, "longest_run": "Our DFT code, r²SCANh relaxation in a fixed cell for the elastic constants (8 atoms, 128 k-points, 5 steps): 4.1 min on 16 vCPUs (AMD EPYC)", "notes_on_the_results": {"notes": ["With 243 k-points on the coarse mesh in place of 128, the bulk and shear moduli are 172 and 119 GPa, and single strains' stiffnesses move by up to 3%."]}}]}}